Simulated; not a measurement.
{"formula": "Li2MgHfS4", "space_group": "I-4m2", "property": "effective masses", "method": {"name": "r²SCAN without spin–orbit coupling or phonons, as the bare bands' conductivity masses, averaged over each edge's carriers at 300 K", "program": "The DFT code and BoltzTraP2 26.3.1", "known_error": "In our tests against HSE06 with spin–orbit coupling, r²SCAN's mean masses were 8% off for the electrons of 12 semiconductors and 13% off for the holes of nine, which were mostly too light."}, "notes": ["A carrier's mass is the harmonic mean over directions.", "The distance to the next band is the least at one k-point, among the states within 0.1 eV of the edge.", "Coordinates of k are in the reciprocal axes of the conventional cell.", "The remaining notes are on the crystal's structure and ground state.", "The gap in r²SCAN is typically 20 to 30% too narrow, by our tests."], "values": {"electron_mass_mₑ": 0.38, "electron_masses_by_direction_mₑ": {"in the ab plane": 0.25, "along c": 11}, "electron_density_of_states_mass_mₑ": 0.8, "effective_density_of_conduction_states_at_300_K_per_cm3": 1.8e+19, "conduction_bottom_at": "Γ", "distance_to_the_next_conduction_band_eV": 0.99, "hole_mass_mₑ": 0.89, "hole_masses_by_direction_mₑ": {"in the ab plane": 0.64, "along c": 4.1}, "hole_density_of_states_mass_mₑ": 2.2, "effective_density_of_valence_states_at_300_K_per_cm3": 8.1e+19, "valence_top_at": "zone-boundary point k = (0.5, 0.5, 0.5)", "distance_to_the_next_valence_band_eV": 0.09}, "structure": {"cell": {"a": 5.141, "c": 10.625}, "sites": [["Li", "2a", 0, 0, 0], ["Li", "2c", 0, 0.5, 0.25], ["Mg", "2b", 0, 0, 0.5], ["Hf", "2d", 0, 0.5, 0.75], ["S", "4e", 0, 0, 0.2557], ["S", "4f", 0, 0.5, 0.5145]], "relaxed_in": "r²SCAN", "starting_structure": "a calculated one, made by putting other elements into a structure from the Materials Project or the Crystallography Open Database and relaxing it with the learned potential PET-OMat"}, "ground_state": {"method": "r²SCAN", "program": "dft", "energy_above_hull_meV_per_atom": 51, "magnetic_order": "none"}, "run_times": {"this_property": ["r²SCAN single point with band energies, 2 runs (8 atoms, 75 k-points): 5 s (bands at 48 k-points) and 13 s (bands at 210 k-points) on 4 vCPUs (AMD EPYC).", "r²SCAN single point with band energies, 4 runs (8 atoms, 75 k-points): from 7 s (bands at 222 k-points) to 10 s (bands at 320 k-points) on 16 vCPUs, summing to 34 s.", "BoltzTraP2, band interpolation and Boltzmann transport (8 atoms, 4 bands, 690 irreducible k-points): 32 s on 4 vCPUs (AMD EPYC).", "Together these used 12 vCPU-minutes."]}}